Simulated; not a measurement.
{"formula": "TeO2", "space_group": "P4_12_12", "property": "a dopant's or impurity's charge states, levels and formation energy", "of": {"defect": "interstitial K"}, "series": ["Guests between the atoms in TeO2 (P4_12_12)", "K between the atoms in different crystals"], "results": {"r²SCAN": {"method": {"name": "r²SCAN supercell at one k-point, searched from several starting structures in PBEsol, corrected for its size, and set against HSE06's band edges", "program": "VASP 6.6.1 for the supercells and the alignment of the band edges, and our DFT code for the host's permittivities, gap in HSE06 and competing phases, with our own scripts for the search, the relaxations and the size correction", "known_error": "As it's run here, against 10 measured levels of interstitials (all in Si or Ge), this method was 0.08 eV off on average, or 7% of the gap (18% at worst), where guessing mid-gap is 27% off. Any that it didn't find in the gap (2) count as at its edge. That passed our mark. The tests of the method as it's run here weren't blind: the calculation, and our rules for which values count, were refined after results on those cases had been seen, though nothing was fitted to them. Formation energies were checked only for 8 interstitial 3d metals in Si, and were 0.43 eV (16%) from measured ones on average, and mostly too low.", "formation_energies": "They are VASP's, and aren't shifted to our DFT code's, since no repeat in that code gave one. Only one of the host's elements is set by our DFT code's formation energy of the host. VASP's PAW files here are lighter, and on 247 binary compounds such files' formation energies differed from our DFT code's by 2% on average, but by up to 0.6 eV an ion in oxides."}, "values": {"stable_charges": null, "transition_levels": null, "formation_energy_with_fermi_level_at_valence_band_top_eV": null, "formation_energy_with_fermi_level_in_mid_gap_eV": null}}, "HSE06": {"method": {"name": "HSE06 supercell at one k-point, with the atoms relaxed from where r²SCAN left them after a search in PBEsol, and corrected for its size", "program": "Our DFT code, after the semilocal runs in VASP 6.6.1, with our own scripts for the search, the relaxations and the size correction", "known_error": "As it's run here, against 9 measured levels of interstitials (all in Si or Ge), this method was 0.13 eV off on average, or 12% of the gap (28% at worst), where guessing mid-gap is 26% off. Any that it didn't find in the gap (2) count as at its edge. That missed our pass mark, since it lacked over a fifth of the levels. It gave no value for 1 more. The tests of the method as it's run here weren't blind: the calculation, and our rules for which values count, were refined after results on those cases had been seen, though nothing was fitted to them."}, "values": {"stable_charges": null, "transition_levels": null}}, "DD-RSH-CAM": {"method": {"name": "DD-RSH-CAM supercell at one k-point, with the atoms relaxed from where r²SCAN left them after a search in PBEsol, and also from where the other hybrid did, and corrected for its size", "program": "Our DFT code, after the semilocal runs in VASP 6.6.1, with our own scripts for the search, the relaxations and the size correction", "known_error": "As it's run here, against 9 measured levels of interstitials (all in Si or Ge), this method was 0.23 eV off on average, or 20% of the gap (54% at worst), and mostly too high, where guessing mid-gap is 26% off. Any that it didn't find in the gap (2) count as at its edge. That missed our pass mark, since it lacked over a fifth of the levels. It gave no value for 1 more. The tests of the method as it's run here weren't blind: the calculation, and our rules for which values count, were refined after results on those cases had been seen, though nothing was fitted to them."}, "values": {"stable_charges": null, "transition_levels": null}}}, "agreement": "No functional gave this defect settled charges or levels, so there are none to compare.", "explaining_quantities": {"about": "These are for the first supercell, and the charges that came out stable, except those whose energy is only an estimate. Each functional relaxes from the last one's structure, and stops once it's predicted to gain under 8 meV more (16 in r²SCAN, after its first step), so distances may be a few hundredths of an Å off its own minimum, or still the last one's. One k-point can split bonds that should be equal, by as much as 6% for a soft centre in a narrow gap, and so a splitting of that size doesn't show a real distortion. A guest's move off its site may be false too. Orbitals are Kohn–Sham ones at the supercell's one k-point, which misses the band edges, and count from that functional's own valence-band top with no correction for the cell's charge, so they aren't transition levels. The nearest atoms needn't all be bonded.", "host_band_edges_on_r²SCAN's_structure_with_the_mean_potentials_aligned": {"r²SCAN": {"valence_band_top_eV": 0.0, "conduction_band_bottom_eV": 3.41}, "HSE06": {"valence_band_top_eV": -0.56, "conduction_band_bottom_eV": 3.61}}, "r²SCAN": {"moments_and_shares": "within VASP's atomic spheres", "by_charge": {"+1": {"is_settled": false, "nearest_atoms_Å": {"O": [2.39, 2.39, 2.44, 2.5, 2.6, 2.96], "Te": [2.81, 2.89]}, "largest_move_of_a_host_atom_Å": 0.52, "the_cell's_moment_μB": 0, "highest_filled_orbital": {"eV": -0.01, "percent_on_the_guest": 0}, "lowest_empty_orbital": {"eV": 3.61, "percent_on_the_guest": 0}}, "0": {"is_settled": false, "nearest_atoms_Å": {"O": [2.41, 2.46, 2.47, 2.51, 2.7, 2.88], "Te": [2.86, 2.86]}, "largest_move_of_a_host_atom_Å": 0.73, "percent_of_the_trapped_carrier_on_the_guest": 2}}}, "HSE06": {"moments_and_shares": "Hirshfeld's and Voronoi's, in our DFT code", "by_charge": {"+1": {"is_settled": false, "nearest_atoms_Å": {"O": [2.39, 2.39, 2.43, 2.5, 2.61, 2.95], "Te": [2.8, 2.88]}, "largest_move_of_a_host_atom_Å": 0.51, "the_cell's_moment_μB": 0, "highest_filled_orbital": {"eV": -0.05, "percent_on_the_guest": 0}, "lowest_empty_orbital": {"eV": 4.45, "percent_on_the_guest": 0}}, "0": {"is_settled": false, "nearest_atoms_Å": {"O": [2.41, 2.46, 2.48, 2.51, 2.72, 2.87], "Te": [2.86, 2.87]}, "largest_move_of_a_host_atom_Å": 0.74, "the_cell's_moment_μB": 1, "moment_on_the_guest_μB": 0.02, "highest_filled_orbital": {"eV": 1.45, "percent_on_the_guest": 2}, "lowest_empty_orbital": {"eV": 3.51, "percent_on_the_guest": 2}}, "-1": {"is_settled": false, "nearest_atoms_Å": {"O": [2.48, 2.5, 2.53, 2.57, 2.63], "Te": [2.91, 2.95, 3.09]}, "largest_move_of_a_host_atom_Å": 1.42, "the_cell's_moment_μB": 0, "highest_filled_orbital": {"eV": 2.11, "percent_on_the_guest": 3}, "lowest_empty_orbital": {"eV": 4.26, "percent_on_the_guest": 1}}}}, "DD-RSH-CAM": {"moments_and_shares": "Hirshfeld's and Voronoi's, in our DFT code", "by_charge": {"+1": {"is_settled": false, "nearest_atoms_Å": {"O": [2.37, 2.37, 2.42, 2.5, 2.61, 2.94], "Te": [2.81, 2.91]}, "largest_move_of_a_host_atom_Å": 0.52, "the_cell's_moment_μB": 0, "highest_filled_orbital": {"eV": -0.08, "percent_on_the_guest": 0}, "lowest_empty_orbital": {"eV": 5.26, "percent_on_the_guest": 0}}, "-1": {"is_settled": false, "nearest_atoms_Å": {"O": [2.48, 2.52, 2.53, 2.55, 2.62], "Te": [2.92, 2.94, 3.09]}, "largest_move_of_a_host_atom_Å": 1.42, "the_cell's_moment_μB": 0, "highest_filled_orbital": {"eV": 2.12, "percent_on_the_guest": 3}, "lowest_empty_orbital": {"eV": 5.03, "percent_on_the_guest": 1}}}}}, "structure": {"host": {"relaxed_in": "r²SCAN", "relaxed_by": "our DFT code", "cell": {"a": 4.844, "c": 7.703}, "sites": [["Te", "4a", 0.0299, 0.0299, 0], ["O", "8b", 0.1388, 0.2619, 0.1841]], "starting_structure": "a measured one from the Crystallography Open Database"}, "defect_in_r²SCAN": {"supercell_vectors_Å": [[-9.689, 0.0, 0.0], [0.0, -9.689, 0.0], [-4.844, -4.844, 7.703]], "the_16_nearest_atoms_from_the_guest_by_charge_Å": {"+1, not settled": [["O", -0.68, -1.38, -1.83], ["O", 1.45, -1.89, 0.21], ["O", -1.2, 1.29, 1.68], ["O", 2.28, 0.73, -0.72], ["O", 1.58, 0.22, 2.05], ["Te", -2.6, -0.47, 0.95], ["Te", 0.54, 2.48, -1.39], ["O", -2.83, 0.67, -0.53], ["Te", 2.92, -0.19, 0.78], ["Te", 0.8, -2.94, -1.19], ["Te", 0.19, 1.97, 2.7], ["O", 1.06, 3.28, 0.21], ["O", -0.26, 0.77, -3.51], ["Te", -1.88, -0.61, -3.02], ["O", -1.21, -1.5, 3.13], ["O", -0.96, -3.45, 1.32]], "0, not settled": [["O", -0.71, -1.63, -1.63], ["O", -1.19, 1.0, 1.91], ["O", 1.32, -2.04, 0.39], ["O", 2.4, 0.47, -0.54], ["O", 1.56, -0.03, 2.21], ["Te", 0.83, 2.45, -1.23], ["Te", -2.54, -0.77, 1.08], ["O", -2.82, 0.43, -0.34], ["Te", 2.9, -0.52, 0.98], ["O", 0.91, 3.01, 0.74], ["Te", 0.21, 1.68, 2.91], ["Te", 0.71, -3.17, -0.98], ["O", -0.29, 0.41, -3.37], ["Te", -1.89, -0.88, -2.87], ["O", -1.08, -1.67, 3.18], ["O", 1.83, -2.56, -2.38]]}}}, "notes": {"on all the methods": ["Charges from +1 to −1 were calculated, in a supercell of 48 atoms whose images lie 9.7 Å apart. There, at one mean-value k-point, away from Γ, VASP relaxed eleven defect structures with PBEsol, and then, with r²SCAN, the best at each charge that the defect held. A relaxation stops, often at its first step in the second functional, once it is predicted to gain under 4 meV more in the first or 8 meV in the second (16 after its first step), and that gain is counted. One that runs out of steps may have up to 50 meV left. The size correction (after Kumagai and Oba) uses a static permittivity of 19 to 24 by axis.", "Only its likeliest places were calculated, so a lower one may have been missed.", "A guest that takes a host atom's site, and leaves that atom between the others, can count as this defect too, but the search often misses such forms. The values aren't compared with those of the two as separate defects, which may cost less.", "Only the nearest neighbours are listed, so longer bonds may be left out.", "Every value leaves out spin–orbit coupling, which in r²SCAN narrows the host's gap by 0.09 eV (3%).", "The host was relaxed with its symmetry kept. On a coarser k-mesh that both codes took, VASP's gap with the supercell's PAW files differs from our DFT code's in HSE06 by +0.014 eV (+0.3%), and in DD-RSH-CAM by −0.061 eV (−1.2%). The conduction-band bottom is set by our DFT code's gap, so depths below it from VASP's cells would change by as much against VASP's own.", "DD-RSH-CAM's share of exact exchange comes from the electronic permittivity in r²SCAN, and wasn't made self-consistent. Fitted to the screening in the random-phase approximation on r²SCAN's bands, its inverse range is 1.34 Å⁻¹.", "The search can miss a lower structure. In the quickest 59 settled defects of a random sample, twelve further random starting structures at each charge that they held lowered the least energy at some Fermi level by over 0.1 eV in 8, in r²SCAN's first supercell, and by up to 1.3 eV (26% of that gap). This record's search had no such random structures.", "To scale any error here, 0.1 eV is 2.4% of this crystal's gap in HSE06. The tests and other runs of ours that the methods' notes cite mostly used earlier builds of the programs."], "on r²SCAN": ["The band edges are HSE06's, by our DFT code, 4.2 eV apart, with the top placed by VASP. Aligned by the mean electrostatic potential, HSE06's valence-band top lies 0.56 eV below r²SCAN's, and its conduction-band bottom 0.20 eV above r²SCAN's, whose gap is 3.41 eV with the supercell's settings. Unless it is said below, a deep level stays put while those edges move, so its depth changes by that edge's shift.", "The defect's levels aren't settled, since at a charge of −1 a rearrangement reached the far half of the cell. Started from the same rearrangement, the perfect supercell gains nothing that matters in PBEsol, so the rearrangement is the defect's own, and reaches too far for this cell.", "The study goes on without counting those runs of the defect, so none of the numbers below is settled. As the Fermi level rises through the gap, the defect's charge goes from +1 to 0. (+1/0) lies 3.02 eV above the valence-band top and 1.15 eV below the conduction-band bottom: its electron traps itself on and around one Te (one with 3 O neighbours). That comes from the closed shell's own orbital, counted from the band edge, which avoids the self-interaction that spreads such a carrier. This level moves with that edge, so HSE06's shift is no part of its depth. In our tests an electron that spreads this far over its neighbours came out up to 1 eV deeper than in HSE06, where that charge often wasn't stable.", "At a charge of +1, it has 5 O at 2.39 to 2.60 Å and 2 Te at 2.81 to 2.89 Å. At a charge of 0 the defect has the trapped electron. 40% of its orbital is on one Te, with 33% in all on two O nearby. The Te's 3 bonds to O, of 1.85 to 1.95 Å, lengthen by between 0.05 and 0.18 Å. At one O, the angle between its two bonds closes from 137° to 112°.", "Formation energy, not settled: 3.45 eV with the Fermi level in mid-gap (1.37 eV at the valence-band top and 4.38 eV at the conduction-band bottom), under the conditions of growth that favour the defect most, with a chemical potential, counted from the element at 0 K, of −2.84 eV for K, in equilibrium with elemental Te and solid K₂Te₄O₉ from the Materials Project.", "At a charge of 0 the defect can capture a hole from the valence-band top, which frees 3.02 eV. Its luminescence isn't settled, since its levels aren't, so these numbers are only for information. The atoms then move, by 6.7 amu^½ Å in mass-weighted distance, and give 1.80 eV to phonons, so the emission peaks at 1.22 eV. Of that relaxation, 0.28 eV is the correction for the cell's size, mostly for the ions' polarisation beyond it. The motion and its forces are only those within the cell. By the forces that set off that motion, the phonons' mean energy is 32 meV, and so the Huang–Rhys factor is 55. That makes the band 0.57 eV wide at half its height in the cold, and 0.76 eV at 300 K. The two states' parabolas cross 0.21 eV up, which is the classical barrier to capture without light. Any error in HSE06's gap passes into these energies.", "At a charge of −1 at least one starting structure didn't settle, or moved atoms too far out for this cell, and is left out.", "These further numbers aren't settled. A state at a charge of −1 isn't counted, since a rearrangement reached the far half of the cell. If it is counted, then by r²SCAN's own states, at +1, 0 and −1, without the trapped one, (+1/−1) lies 1.39 eV below the conduction-band bottom.", "The chemical potentials rest on energies at 0 K in r²SCAN, by our DFT code, of the elements, the host and any competing phases, each relaxed within its symmetry and searched for lower magnetic states in small cells. Those phases were picked from lists of known and predicted crystals by earlier calculations and learned potentials' estimates, so one may have been missed. Unmeasured cells that seem to be only the host with a little of the guest weren't counted.", "By these energies, which may misrank them, this crystal lies at least 3 meV per atom above another form of its formula. Competing phases that are at least four fifths that formula were raised by as much for that part of their atoms, or that difference would count many times over."], "on HSE06": ["The defect's levels aren't settled, since at a charge of −1 a rearrangement reached the far half of the cell. Started from the same rearrangement, the perfect supercell gains nothing that matters in PBEsol, so the rearrangement is the defect's own, and reaches too far for this cell. The study goes on without counting those runs of the defect, so none of the numbers below is settled.", "Our DFT code then relaxed the perfect cell and five of the defect's structures in HSE06, on the same lattice. The perfect cell's atoms moved by up to 0.02 Å, which gained 0.09 eV, and the defect's structures were given the same moves beforehand. The valence-band top and the gap of 4.20 eV are HSE06's by our DFT code for the crystal's own cell, whose atoms were relaxed likewise, but on a k-mesh and with its symmetry kept. That widened the gap by 0.03 eV.", "At each structure's end our DFT code searched for a lower electronic state, with the net spin free. The atoms were held in that search, so it can miss a state that is lower only once they have moved. For the states that count it found none more than 0.03 eV lower.", "As the Fermi level rises through the gap, the defect's charge goes from +1 to 0, then −1. (+1/0) lies 3.40 eV above the valence-band top and 0.79 eV below the conduction-band bottom. (0/−1) lies 3.53 eV above the valence-band top and 0.67 eV below the conduction-band bottom.", "Counting from the valence-band top, the study from r²SCAN's energies, in HSE06's gap of 4.17 eV on r²SCAN's structure, has (+1/0) at 3.02 eV. That study's energy at a charge of 0 isn't plain r²SCAN's, whose self-interaction tends to spread a carrier. The trapped electron's energy is taken from its orbital, as calculated in the same structure without that carrier.", "At a charge of +1, it has 5 O at 2.39 to 2.61 Å and 2 Te at 2.80 to 2.88 Å. At a charge of 0, with one unpaired electron and 49% of the atoms' spin on one Te, it has 6 O at 2.41 to 2.87 Å and 2 Te at 2.87 Å, and one Te atom has moved 0.7 Å away from it. At a charge of −1, it has 5 O at 2.48 to 2.63 Å and 2 Te at 2.91 to 2.95 Å, and one O atom has moved 1.4 Å away from it.", "The defect's own relaxation in HSE06 gained 0.01 eV at +1, 0.02 eV at 0 and 1.35 eV at −1. With self-interaction taken out, the study in r²SCAN traps an electron 1.15 eV from the conduction-band bottom, at a charge of 0. Methods can differ by half an eV or more on such a carrier, even on one structure.", "At a charge of 0 the defect can capture a hole from the valence-band top, which frees 3.40 eV. Its luminescence isn't settled, since its levels aren't, so these numbers are only for information. The atoms then move, by 7.1 amu^½ Å in mass-weighted distance, and give 2.15 eV to phonons, so the emission peaks at 1.25 eV. Of that relaxation, 0.24 eV is the correction for the cell's size, mostly for the ions' polarisation beyond it. The motion and its forces are only those within the cell. By the forces that set off that motion, the phonons' mean energy is 36 meV, and so the Huang–Rhys factor is 60. That makes the band 0.66 eV wide at half its height in the cold, and 0.84 eV at 300 K. The two states' parabolas cross 0.18 eV up, which is the classical barrier to capture without light. Any error in HSE06's gap passes into these energies.", "At a charge of −1 at least one starting structure didn't settle, or moved atoms too far out for this cell, and is left out. At a charge of −1 the defect has more electrons than its kind usually holds. The extra electrons may be trapped on the host's atoms beside it, and no run shows whether they would be lower if trapped far away.", "These further numbers aren't settled. Another state at a charge of −1 isn't counted, since a rearrangement reached the far half of the cell before the hybrid's own relaxation. If it is counted, then by HSE06's own states, at +1, 0 and −1, (+1/−1) lies 1.46 eV below the conduction-band bottom."], "on DD-RSH-CAM": ["The defect's levels aren't settled, since at a charge of −1 a rearrangement reached the far half of the cell. Started from the same rearrangement, the perfect supercell gains nothing that matters in PBEsol, so the rearrangement is the defect's own, and reaches too far for this cell. The study goes on without counting those runs of the defect, so none of the numbers below is settled.", "Our DFT code then relaxed the perfect cell and six of the defect's structures in DD-RSH-CAM, on the same lattice. The perfect cell's atoms moved by up to 0.05 Å, which gained 0.74 eV, and the defect's structures were given the same moves beforehand. The valence-band top and the gap of 4.97 eV are DD-RSH-CAM's by our DFT code for the crystal's own cell, whose atoms were relaxed likewise, but on a k-mesh and with its symmetry kept. That widened the gap by 0.08 eV. DD-RSH-CAM's share of exact exchange falls from 100% at short range to 20% at long range, which is the inverse of the crystal's electronic permittivity, and is half way between at 0.4 Å.", "At each structure's end our DFT code searched for a lower electronic state, with the net spin free. The atoms were held in that search, so it can miss a state that is lower only once they have moved. For the states that count it found none more than 0.03 eV lower.", "At a charge of −1 the defect was also relaxed from the structure and spin that it has in HSE06, which gave the state that counts, whose gain on relaxing is from there.", "As the Fermi level rises through the gap, the defect's charge goes from +1 to −1. (+1/−1) lies 3.96 eV above the valence-band top and 1.01 eV below the conduction-band bottom. It takes more than one electron at once, but there the charge 0 lies 0.03 eV higher, so near that a negative U isn't shown.", "Counting from the valence-band top, the study from r²SCAN's energies, in HSE06's gap of 4.2 eV, has (+1/0) at 3.02 eV. That puts (+1/0) 1.15 eV below HSE06's conduction-band bottom. That study's energy at a charge of 0 isn't plain r²SCAN's, whose self-interaction tends to spread a carrier. The trapped electron's energy is taken from its orbital, as calculated in the same structure without that carrier.", "At a charge of +1, it has 5 O at 2.37 to 2.61 Å and 1 Te at 2.81 Å. At a charge of −1, it has 5 O at 2.48 to 2.62 Å and 2 Te at 2.93 Å, and one O atom has moved 1.4 Å away from it.", "The defect's own relaxation in DD-RSH-CAM gained 0.05 eV at +1, 0.08 eV at 0 and 0.09 eV at −1. With self-interaction taken out, the study in r²SCAN traps an electron 1.15 eV from the conduction-band bottom, at a charge of 0. Methods can differ by half an eV or more on such a carrier, even on one structure.", "At a charge of −1 the defect can capture a hole from the valence-band top, which frees 3.93 eV. Its luminescence isn't settled, since its levels aren't, so these numbers are only for information. The atoms then move, by 18.2 amu^½ Å in mass-weighted distance, and give 1.66 eV to phonons, so the emission peaks at 2.27 eV. Of that relaxation, 0.30 eV is the correction for the cell's size, mostly for the ions' polarisation beyond it. The motion and its forces are only those within the cell. By the forces that set off that motion, the phonons' mean energy is 38 meV, and so the Huang–Rhys factor is 44. That makes the band 0.59 eV wide at half its height in the cold, and 0.75 eV at 300 K. The two states' parabolas cross 0.77 eV up, which is the classical barrier to capture without light. Any error in DD-RSH-CAM's gap passes into these energies. This capture is at the level (0/−1), 3.93 eV above the valence-band top and 1.04 eV below the conduction-band bottom. That isn't among the levels above, since the state at a charge of 0 misses being stable by 0.03 eV where it comes nearest. In that state, with one unpaired electron and 85% of the atoms' spin on one Te and two O, it has 6 O at 2.39 to 2.86 Å and 2 Te at 2.87 Å, and one Te atom has moved 0.7 Å away from it.", "At a charge of −1 at least one starting structure didn't settle, or moved atoms too far out for this cell, and is left out. At a charge of −1 the defect has more electrons than its kind usually holds. The extra electrons may be trapped on the host's atoms beside it, and no run shows whether they would be lower if trapped far away.", "These further numbers aren't settled. Another state at a charge of −1 isn't counted, since a rearrangement reached the far half of the cell before the hybrid's own relaxation. Another state at a charge of −1 isn't counted, since in the hybrid even the atoms far from the defect moved a long way. If they are counted, then by DD-RSH-CAM's own states, at +1, 0 and −1, (+1/−1) lies 1.74 eV below the conduction-band bottom, and the uncounted state at a charge of −1 misses being stable by 1.90 eV."]}, "run_times": ["HSE06 single point, with a search for lower states, in our DFT code, 2 runs (48 to 49 atoms): 151 to 185 s each on 8 vCPUs (AMD EPYC, Intel Xeon).", "HSE06 relaxation, with a search for lower states, in our DFT code, 7 runs (48 to 49 atoms): 140 to 2,016 s each on 8 vCPUs (AMD EPYC, Intel Xeon).", "HSE06 band edges of the host in our DFT code (12 atoms): 13 s on 16 vCPUs (AMD EPYC).", "HSE06 relaxation of the host's own cell in our DFT code (12 atoms): 64 s on 8 vCPUs (Intel Xeon).", "HSE06 band edges of the host in our DFT code (12 atoms): 73 s on 8 vCPUs (Intel Xeon).", "DD-RSH-CAM single point, with a search for lower states, in our DFT code, 2 runs (48 to 49 atoms): 201 to 255 s each on 8 vCPUs (AMD EPYC).", "DD-RSH-CAM relaxation, with a search for lower states, in our DFT code, 7 runs (48 to 49 atoms): 189 to 3,657 s each on 8 vCPUs (AMD EPYC, Intel Xeon).", "DD-RSH-CAM band edges of the host in our DFT code (12 atoms): 32 s on 16 vCPUs (AMD EPYC).", "DD-RSH-CAM relaxation of the host's own cell in our DFT code (12 atoms): 380 s on 8 vCPUs (Intel Xeon).", "DD-RSH-CAM band edges of the host in our DFT code (12 atoms): 66 s on 8 vCPUs (AMD EPYC)."]}